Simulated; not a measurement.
{"formula": "NiCO4", "space_group": "P2_1", "property": "electronic permittivity and Born charges", "method": {"name": "HSE06 perturbation theory, with the ions held, on the structure from r²SCAN+U (U = 2.4 eV on Ni), in its magnetic order", "program": "dft", "known_error": "In our tests of HSE06 on 15 magnetic insulators, beside four in which it gave no value or didn't finish, the electronic permittivity was typically 6% from the measured one, and no crystal's mean error was much over 10%, except in two compounds of Eu, whose values were 20 and 51% too high."}, "notes": ["The indices and the reflectance, at normal incidence, hold well below the gap and above the vibrations, and the polarisability is by Clausius and Mossotti's relation. A single permittivity is a mean over directions, and the single index and the reflectance follow from the mean electronic permittivity. The principal indices are listed lowest first, and the birefringence is their spread.", "Tensors have x along a and y in the plane of a and b, and a Born tensor is that of the atom at its site's listed position, with a row for each direction of the field. An element's sites are numbered in the structure's order.", "The structure's stability wasn't tested in HSE06.", "The remaining notes are on the crystal's structure and ground state.", "In our tests on oxides, the gap in r²SCAN with a U missed measured ones by 0.5 eV on average, and was about as often too wide as too narrow.", "r²SCAN+U can choose the wrong magnetic order, or give one to a crystal that really has none."], "caution": "The crystal's structure or ground state is in some doubt; see the notes after the results.", "values": {"electronic_permittivity": 2.99, "refractive_index": 1.73, "principal_refractive_indices": [1.639, 1.757, 1.784], "birefringence": 0.145, "reflectance_below_the_gap": 0.071, "electronic_polarisability_Å3_per_formula_unit": 5.98, "electronic_permittivity_tensor": [[2.69, 0, -0.05], [0, 3.18, 0], [-0.05, 0, 3.08]], "born_charges_e": [{"site": "Ni1", "mean": 2.28, "tensor": [[2.37, 0.12, 0.04], [0.06, 2.11, -0.26], [0.02, -0.35, 2.37]]}, {"site": "Ni2", "mean": 2.29, "tensor": [[2.29, -0.12, 0.04], [-0.05, 2.26, 0.19], [0.03, 0.34, 2.31]]}, {"site": "C1", "mean": 2.5, "tensor": [[0.93, 0.72, -0.41], [1.1, 3.1, -0.07], [-0.33, 0.84, 3.49]]}, {"site": "C2", "mean": 2.51, "tensor": [[0.9, -0.77, -0.36], [-1.07, 3.04, 0.02], [-0.27, -0.77, 3.59]]}, {"site": "O1", "mean": 0.01, "tensor": [[0.06, -0.03, -0.03], [-0.07, -0.15, -0.09], [-0.04, -0.1, 0.12]]}, {"site": "O2", "mean": -1.45, "tensor": [[-0.99, -0.45, 0.22], [-0.7, -2.25, 0.37], [0.18, 0.02, -1.09]]}, {"site": "O3", "mean": -1.44, "tensor": [[-0.95, 0.49, 0.2], [0.71, -2.32, -0.28], [0.13, 0.03, -1.05]]}, {"site": "O4", "mean": -0.07, "tensor": [[0, 0.06, -0.02], [-0.01, -0.17, 0.13], [0.04, 0, -0.04]]}, {"site": "O5", "mean": -1.69, "tensor": [[-1.13, 0.21, -0.15], [0.29, -1.82, 0.98], [-0.12, 1.21, -2.11]]}, {"site": "O6", "mean": -1.67, "tensor": [[-1.14, -0.21, -0.12], [-0.32, -1.91, -1.0], [-0.12, -1.19, -1.97]]}, {"site": "O7", "mean": -1.62, "tensor": [[-1.14, -0.03, 0.29], [-0.13, -0.94, 0.3], [0.24, 0.11, -2.78]]}, {"site": "O8", "mean": -1.66, "tensor": [[-1.19, 0.08, 0.29], [0.11, -0.94, -0.29], [0.25, -0.2, -2.84]]}]}, "structure": {"cell": {"a": 3.093, "b": 8.851, "c": 9.189, "beta": 90.71}, "sites": [["Ni", "2a", 0.109, 0, 0.3778], ["Ni", "2a", 0.1116, 0.8595, 0.8722], ["C", "2a", 0.3029, 0.3209, 0.4055], ["C", "2a", 0.3064, 0.5303, 0.9024], ["O", "2a", 0.0515, 0.7164, 0.2334], ["O", "2a", 0.1187, 0.2068, 0.4572], ["O", "2a", 0.1302, 0.6488, 0.946], ["O", "2a", 0.1356, 0.0982, 0.7537], ["O", "2a", 0.3783, 0.4195, 0.9931], ["O", "2a", 0.3791, 0.4373, 0.4884], ["O", "2a", 0.3902, 0.3306, 0.268], ["O", "2a", 0.391, 0.5068, 0.7654]], "relaxed_in": "r²SCAN+U (U = 2.4 eV on Ni)", "starting_structure": "a calculated one from the Alexandria database"}, "ground_state": {"method": "r²SCAN+U", "program": "dft", "energy_above_hull_meV_per_atom": 106, "magnetic_order": "ferrimagnetic"}, "notes_on_the_results": {"notes": ["The remaining notes are on the crystal's structure and ground state.", "The crystal's relaxation began in space group P2_1/c with 24 atoms in the primitive cell, and didn't keep that symmetry.", "The crystal holds O₂ or O₃ units that are hardly reduced. They gain from oxygen's fitted energy without having reacted, so it looks more stable than it is."]}, "run_times": {"this_property": ["HSE06 single point (24 atoms, 20 k-points, spin-polarised): 90 s on 16 vCPUs (Intel Xeon).", "HSE06 DFPT permittivity and Born charges with their ground state (24 atoms, 20 k-points, further k-points of its own for the field's response, spin-polarised): 10 min on 32 vCPUs (Intel Xeon).", "Together these used 5.9 vCPU-hours."]}}